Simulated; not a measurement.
{"material": "Pnnm CrB₄(100) on Fm-3m VH₂(110)", "family": "joints between two conductors", "design": {"substrate": "VH2", "film": "CrB4", "fit": 1}, "method": "One abrupt interface between two stoichiometric slabs in vacuum, at 0 K, with the film strained to the substrate. Indices are on the axes of each space group's standard setting. Each crystal was relaxed beforehand in r²SCAN+rVV10 in VASP. The learned potential PET-MAD ranked its faces and endings, and with D3 chose the arrangement, and but for magnetic metals and some other magnets set the film's thinning and inner displacements and each slab's far face, which DFT holds as they are. r²SCAN+rVV10 in our DFT code (PAW, 480 eV, dipole correction) relaxed up to 6 Å on each side of the interface, and the same atoms of each slab alone, for up to three pairs of endings. The values are those of the pair with the highest work of separation less the cost of its two cuts, which is the potential's less what the bare slabs gain in DFT.", "check_against_measurements": {"summary": "The works were compared with published values for 30 pairs. The 6 pairs of solid elements, whose values rest on estimated surface energies, were 0.27 J/m² off (root mean square), but the 24 of a metal on a carbide, nitride or boride, mostly measured as liquid drops and then raised by 28% (the median by which the solid metals' calculated surface energies exceed their liquids' measured surface tensions), were 1.3 J/m² too high on average, and their differences hardly beat predicting none (1.15 against 1.26 J/m²). The work functions of 41 faces, nearly all of elements, were 0.31 eV off, and 0.11 eV too low on average. Works between other compounds, and the distance, are unchecked. About a fifth of the library was added after this comparison: most of its magnets, ordered alloys and semimetals, every crystal of over 24 atoms, and those with Pr, Nd or a noble gas.", "properties": {"work of separation": {"bar": "missed, with an error in a change of 1.18 J/m², against a bar of 0.45 and 1.44 for predicting no change", "least_change_taken_as_resolved": "1.45 J/m²"}, "contact potential": {"bar": "missed, with an error in a change of 0.41 eV, against a bar of 0.30 and 0.82 for predicting no change", "least_change_taken_as_resolved": "0.45 eV"}}}, "warnings": ["VH₂ is taken to have no magnetic order, and so has no spin here, whether or not r²SCAN would give it a moment.", "Nothing tests how far the two crystals would react in time, or whether this interface could be grown. Other faces, endings or oxygen contents can give very different values."], "substrate": {"formula": "VH2", "space_group": "Fm-3m", "lattice_lengths_A": [4.182, 4.182, 4.182], "face": "(110)", "cells_in_the_ending": 1, "outer_planes_before_relaxing": "VH₂, VH₂ at 1.5 Å, VH₂ at 3.0 Å", "on_the_relaxed_bare_face": "each element's outermost atom lies at a depth of 0.0 Å for H and 0.4 Å for V", "bare_work_function_eV": 3.89}, "film": {"formula": "CrB4", "space_group": "Pnnm", "lattice_lengths_A": [4.706, 5.452, 2.845], "face": "(100)", "cells_in_the_ending": 1, "outer_planes_before_relaxing": "B₂, B₂ at 0.7 Å, Cr at 1.6 Å, B₂ at 2.5 Å", "on_the_relaxed_bare_face": "each element's outermost atom lies at a depth of 0.0 Å for B and 1.5 Å for Cr", "note": "The lattice lengths are the unstrained crystal's, and the bare levels the strained film's.", "bare_work_function_eV": 5.48}, "fit": "5 cells of CrB₄(100) on 6 of VH₂(110), with [01-1] along [1-10], in 74.2 Å² and 251 atoms; the film is strained by +0.2% and −4.5% in the plane and +0.8% along its normal", "values": {"work_of_separation_J_per_m2": 3.8, "shortest_distance_across_A": 1.53, "contact_potential_eV": 1.59}, "standard_errors": {"work_of_separation_J_per_m2": 0.04, "contact_potential_eV": 0.85, "shortest_distance_across_A": 0.07}, "definitions": {"work_of_separation_J_per_m2": "The energy to part the interface into two relaxed slabs, with the film still strained.", "shortest_distance_across_A": "The shortest distance between an atom of the substrate and one of the film.", "contact_potential_eV": "The film's work function less the substrate's, on the bare faces that join.", "standard_errors": "Rough allowances for tied endings, a field in a slab, charge in r²SCAN's bands or a semimetal's gap on the k-mesh. They aren't statistical, and leave out the method's own error."}, "search": ["the learned potential PET-MAD, with D3's dispersion, relaxed 30 placings of 3 pairs of endings, and has a work of separation of 3.98 J/m² for this one", "VH₂ ends, before relaxing and in one cell of its face, in VH₂, VH₂ at 1.5 Å, VH₂ at 3.0 Å", "CrB₄ ends, before relaxing and in one cell of its face, in B₂, B₂ at 0.7 Å, Cr at 1.6 Å, B₂ at 2.5 Å"], "other_endings": ["in the same DFT with CrB₄ ending in Cr, B₂ at 0.9 Å, B₂ at 1.4 Å, Cr at 2.4 Å, which ranks 0.14 J/m² behind: contact potential −0.11 eV and work of separation 3.71 J/m², with a bare work function of 3.78 eV for CrB₄ and Cr–H nearest across (its joined cell's furthest atom, of V, moved 0.48 Å)", "in the same DFT with CrB₄ ending in B, B at 0.5 Å, Cr at 1.3 Å, B₂ at 2.2 Å (the cut goes through a plane of B₃, and leaves it partly filled, with B), which ranks 0.73 J/m² behind: contact potential +0.97 eV and work of separation 2.81 J/m², with a bare work function of 4.87 eV for CrB₄ and B–H nearest across (its joined cell's furthest atom, of V, moved 1.40 Å; less sure, for a rearranged joined cell and the start of a reaction or of mixing)", "another pair of endings ties with the first, in this ranking or in the potential's alone, so its values could have come first"], "bonding": "shortest distance across 1.53 Å (B–H, the film's atom first); contacts within 1.17 times their covalent radii and 0.7 Å of both atoms' shortest: B–V 37.7 per nm² at 2.03–2.77 Å, Cr–V 1.3 per nm² at 2.82 Å", "structure": {"cell_A": [[5.914, 0.0, 0.0], [0.0, 12.545, 0.0], [0.0, 0.0, 34.56]], "symbols": "V H H V H H V H H V H H V H H V H H V H H V H H V H H V H H V H H V H H V H H V H H V H H V H H V H H V H H V H H V H H V H H V H H V H H V H H V H H V H H V H H V H H V H H V H H V H H V H H V H H V H H V H H V H H V H H V H H V H H V H H V H H V H H Cr B B B B Cr B B B B Cr B B B B Cr B B B B Cr B B B B Cr B B B B Cr B B B B Cr B B B B Cr B B B B Cr B B B B Cr B B B B Cr B B B B Cr B B B B Cr B B B B Cr B B B B Cr B B B B Cr B B B B Cr B B B B Cr B B B B Cr B B B B Cr B B B B Cr B B B B Cr B B B B Cr B B B B Cr B B B B", "substrate_atoms": 126, "positions_from_the_learned_potential_A": [[0.01, 12.54, 6.99], [1.49, 1.0, 6.57], [1.49, 3.16, 6.56], [1.48, 2.09, 8.06], [5.91, 3.03, 8.21], [5.91, 1.14, 8.2], [5.91, 0.0, 9.6], [1.48, 1.06, 9.59], [1.48, 3.12, 9.59], [1.48, 2.09, 11.05], [0.0, 3.14, 11.05], [0.0, 1.05, 11.05], [0.0, 0.01, 12.47], [1.48, 1.03, 12.49], [1.5, 3.16, 12.51], [1.56, 2.08, 13.95], [0.04, 3.12, 14.01], [0.05, 1.1, 13.89], [0.07, 0.02, 15.3], [1.59, 1.0, 15.33], [1.62, 3.1, 15.36], [0.01, 4.17, 6.99], [1.49, 5.18, 6.57], [1.49, 7.34, 6.56], [1.48, 6.27, 8.06], [5.91, 7.21, 8.21], [5.91, 5.33, 8.2], [5.91, 4.18, 9.6], [1.48, 5.24, 9.59], [1.48, 7.3, 9.59], [1.48, 6.27, 11.05], [0.0, 7.32, 11.05], [0.0, 5.23, 11.05], [0.02, 4.18, 12.57], [1.49, 5.19, 12.5], [1.47, 7.33, 12.52], [1.53, 6.25, 13.98], [0.04, 7.3, 14.04], [0.04, 5.21, 14.05], [0.09, 4.09, 15.72], [1.56, 5.2, 15.49], [1.55, 7.26, 15.38], [0.01, 8.35, 6.99], [1.49, 9.37, 6.57], [1.49, 11.53, 6.56], [1.48, 10.45, 8.06], [5.91, 11.39, 8.21], [5.91, 9.51, 8.2], [5.91, 8.36, 9.6], [1.48, 9.43, 9.59], [1.48, 11.48, 9.59], [1.48, 10.45, 11.05], [0.0, 11.5, 11.05], [0.0, 9.41, 11.05], [5.9, 8.35, 12.57], [1.45, 9.38, 12.5], [1.47, 11.52, 12.48], [1.41, 10.45, 13.94], [5.89, 11.47, 13.86], [5.82, 9.42, 14.05], [5.6, 8.89, 15.98], [1.34, 9.44, 15.34], [1.48, 11.47, 15.35], [2.97, 12.54, 6.99], [4.44, 1.0, 6.57], [4.45, 3.16, 6.56], [4.43, 2.09, 8.06], [2.96, 3.03, 8.21], [2.96, 1.14, 8.2], [2.96, 0.0, 9.6], [4.43, 1.06, 9.59], [4.44, 3.12, 9.59], [4.44, 2.09, 11.05], [2.96, 3.14, 11.05], [2.96, 1.05, 11.05], [2.95, 12.54, 12.53], [4.43, 1.02, 12.49], [4.46, 3.16, 12.51], [4.46, 2.07, 13.94], [3.02, 3.14, 14.05], [3.0, 1.0, 13.99], [3.0, 12.4, 15.57], [4.43, 1.01, 15.31], [4.49, 3.01, 15.48], [2.97, 4.17, 6.99], [4.44, 5.18, 6.57], [4.45, 7.34, 6.56], [4.43, 6.27, 8.06], [2.96, 7.21, 8.21], [2.96, 5.33, 8.2], [2.96, 4.18, 9.6], [4.43, 5.24, 9.59], [4.44, 7.3, 9.59], [4.44, 6.27, 11.05], [2.96, 7.32, 11.05], [2.96, 5.23, 11.05], [2.99, 4.2, 12.58], [4.46, 5.23, 12.55], [4.42, 7.32, 12.54], [4.46, 6.29, 14.04], [2.97, 7.34, 14.02], [3.0, 5.2, 14.09], [3.09, 4.09, 15.83], [4.52, 5.19, 15.45], [4.41, 7.51, 15.36], [2.97, 8.35, 6.99], [4.44, 9.37, 6.57], [4.45, 11.53, 6.56], [4.43, 10.45, 8.06], [2.96, 11.39, 8.21], [2.96, 9.51, 8.2], [2.96, 8.36, 9.6], [4.43, 9.43, 9.59], [4.44, 11.48, 9.59], [4.44, 10.45, 11.05], [2.96, 11.5, 11.05], [2.96, 9.41, 11.05], [2.94, 8.35, 12.54], [4.42, 9.36, 12.47], [4.43, 11.55, 12.45], [4.38, 10.48, 13.86], [2.9, 11.46, 13.92], [2.9, 9.45, 13.93], [2.8, 8.47, 15.57], [4.15, 9.67, 15.35], [4.48, 11.55, 15.18], [2.63, 8.99, 28.0], [0.9, 9.87, 27.16], [4.15, 8.15, 26.99], [1.18, 8.19, 26.84], [2.68, 7.35, 26.5], [5.58, 8.96, 25.62], [1.4, 8.07, 24.86], [2.86, 7.27, 24.61], [1.1, 9.77, 24.35], [4.36, 8.06, 24.04], [2.62, 8.97, 23.28], [0.87, 9.89, 22.52], [4.13, 8.18, 22.21], [1.17, 8.18, 21.98], [2.64, 7.38, 21.67], [5.58, 8.98, 20.9], [1.41, 8.07, 20.17], [2.88, 7.27, 19.86], [1.12, 9.77, 19.61], [4.37, 8.05, 19.31], [2.64, 9.0, 18.52], [0.89, 9.89, 17.76], [4.16, 8.14, 17.41], [1.21, 8.15, 17.25], [2.69, 7.28, 17.22], [3.81, 11.5, 28.0], [2.09, 12.38, 27.16], [5.33, 10.66, 26.99], [2.36, 10.7, 26.84], [3.86, 9.86, 26.5], [0.85, 11.47, 25.62], [2.59, 10.57, 24.86], [4.05, 9.78, 24.61], [2.29, 12.28, 24.35], [5.54, 10.57, 24.04], [3.8, 11.48, 23.28], [2.05, 12.4, 22.52], [5.31, 10.69, 22.21], [2.35, 10.69, 21.98], [3.82, 9.89, 21.67], [0.85, 11.49, 20.9], [2.6, 10.57, 20.16], [4.08, 9.78, 19.82], [2.3, 12.28, 19.61], [5.59, 10.57, 19.26], [3.8, 11.47, 18.52], [2.01, 12.37, 17.74], [5.38, 10.73, 17.3], [2.36, 10.67, 17.22], [3.91, 9.86, 17.08], [4.99, 1.46, 28.0], [3.27, 2.35, 27.16], [0.6, 0.63, 26.99], [3.54, 0.66, 26.84], [5.04, 12.37, 26.5], [2.04, 1.44, 25.62], [3.77, 0.54, 24.86], [5.23, 12.29, 24.61], [3.47, 2.25, 24.35], [0.81, 0.54, 24.04], [4.98, 1.45, 23.28], [3.23, 2.36, 22.52], [0.58, 0.65, 22.21], [3.54, 0.65, 21.98], [5.01, 12.4, 21.67], [2.02, 1.44, 20.9], [3.77, 0.54, 20.17], [5.24, 12.28, 19.83], [3.46, 2.28, 19.64], [0.82, 0.51, 19.23], [4.95, 1.48, 18.57], [3.19, 2.42, 17.78], [0.51, 0.67, 17.38], [3.42, 0.75, 17.38], [4.89, 12.44, 17.07], [0.26, 3.97, 28.0], [4.45, 4.86, 27.16], [1.78, 3.14, 26.99], [4.73, 3.17, 26.84], [0.31, 2.33, 26.5], [3.22, 3.95, 25.62], [4.95, 3.05, 24.86], [0.5, 2.26, 24.61], [4.65, 4.76, 24.35], [1.99, 3.04, 24.04], [0.25, 3.96, 23.28], [4.41, 4.87, 22.52], [1.76, 3.16, 22.21], [4.72, 3.16, 21.98], [0.27, 2.36, 21.67], [3.2, 3.96, 20.92], [4.96, 3.05, 20.17], [0.51, 2.25, 19.84], [4.64, 4.76, 19.62], [2.0, 3.04, 19.29], [0.22, 3.95, 18.56], [4.47, 4.85, 17.68], [1.7, 3.17, 17.37], [4.66, 3.16, 17.23], [0.24, 2.33, 17.08], [1.44, 6.48, 28.0], [5.64, 7.37, 27.16], [2.96, 5.65, 26.99], [5.91, 5.68, 26.84], [1.5, 4.84, 26.5], [4.4, 6.45, 25.62], [0.22, 5.56, 24.86], [1.68, 4.77, 24.61], [5.83, 7.27, 24.35], [3.18, 5.55, 24.04], [1.43, 6.46, 23.28], [5.6, 7.38, 22.52], [2.95, 5.67, 22.21], [5.9, 5.67, 21.98], [1.46, 4.87, 21.67], [4.39, 6.47, 20.91], [0.21, 5.56, 20.17], [1.68, 4.74, 19.86], [5.84, 7.28, 19.6], [3.17, 5.55, 19.35], [1.44, 6.44, 18.58], [5.64, 7.34, 17.72], [3.0, 5.64, 17.48], [5.9, 5.68, 17.27], [1.5, 4.91, 17.13]], "relaxed_positions_A": [[0.01, 12.54, 6.99], [1.49, 1.0, 6.57], [1.49, 3.16, 6.56], [1.48, 2.09, 8.06], [5.91, 3.03, 8.21], [5.91, 1.14, 8.2], [5.91, 0.0, 9.6], [1.48, 1.06, 9.59], [1.48, 3.12, 9.59], [1.48, 2.09, 11.05], [0.0, 3.14, 11.05], [0.0, 1.05, 11.05], [0.01, 0.0, 12.47], [1.49, 1.03, 12.49], [1.5, 3.16, 12.53], [1.56, 2.06, 13.96], [0.03, 3.12, 14.07], [0.05, 1.07, 13.92], [0.07, 0.0, 15.34], [1.62, 1.0, 15.38], [1.61, 3.09, 15.41], [0.01, 4.17, 6.99], [1.49, 5.18, 6.57], [1.49, 7.34, 6.56], [1.48, 6.27, 8.06], [5.91, 7.21, 8.21], [5.91, 5.33, 8.2], [5.91, 4.18, 9.6], [1.48, 5.24, 9.59], [1.48, 7.3, 9.59], [1.48, 6.27, 11.05], [0.0, 7.32, 11.05], [0.0, 5.23, 11.05], [0.01, 4.17, 12.58], [1.49, 5.19, 12.5], [1.47, 7.31, 12.53], [1.59, 6.22, 13.95], [0.06, 7.29, 14.04], [0.06, 5.19, 14.1], [0.06, 4.11, 15.74], [1.59, 5.22, 15.63], [1.72, 7.14, 15.46], [0.01, 8.35, 6.99], [1.49, 9.37, 6.57], [1.49, 11.53, 6.56], [1.48, 10.45, 8.06], [5.91, 11.39, 8.21], [5.91, 9.51, 8.2], [5.91, 8.36, 9.6], [1.48, 9.43, 9.59], [1.48, 11.48, 9.59], [1.48, 10.45, 11.05], [0.0, 11.5, 11.05], [0.0, 9.41, 11.05], [5.9, 8.34, 12.53], [1.45, 9.37, 12.5], [1.48, 11.52, 12.48], [1.42, 10.45, 13.93], [5.9, 11.48, 13.89], [5.81, 9.39, 14.07], [5.57, 9.02, 16.08], [1.32, 9.41, 15.35], [1.46, 11.43, 15.39], [2.97, 12.54, 6.99], [4.44, 1.0, 6.57], [4.45, 3.16, 6.56], [4.43, 2.09, 8.06], [2.96, 3.03, 8.21], [2.96, 1.14, 8.2], [2.96, 0.0, 9.6], [4.43, 1.06, 9.59], [4.44, 3.12, 9.59], [4.44, 2.09, 11.05], [2.96, 3.14, 11.05], [2.96, 1.05, 11.05], [2.95, 12.55, 12.51], [4.44, 1.03, 12.5], [4.45, 3.15, 12.53], [4.45, 2.05, 13.96], [3.03, 3.14, 14.1], [3.0, 0.98, 14.03], [3.0, 12.35, 15.63], [4.46, 1.02, 15.39], [4.43, 2.96, 15.67], [2.97, 4.17, 6.99], [4.44, 5.18, 6.57], [4.45, 7.34, 6.56], [4.43, 6.27, 8.06], [2.96, 7.21, 8.21], [2.96, 5.33, 8.2], [2.96, 4.18, 9.6], [4.43, 5.24, 9.59], [4.44, 7.3, 9.59], [4.44, 6.27, 11.05], [2.96, 7.32, 11.05], [2.96, 5.23, 11.05], [2.98, 4.2, 12.61], [4.46, 5.22, 12.55], [4.43, 7.32, 12.54], [4.45, 6.28, 14.02], [2.98, 7.34, 14.02], [3.02, 5.16, 14.17], [3.07, 4.12, 15.84], [4.52, 5.2, 15.46], [4.39, 7.54, 15.35], [2.97, 8.35, 6.99], [4.44, 9.37, 6.57], [4.45, 11.53, 6.56], [4.43, 10.45, 8.06], [2.96, 11.39, 8.21], [2.96, 9.51, 8.2], [2.96, 8.36, 9.6], [4.43, 9.43, 9.59], [4.44, 11.48, 9.59], [4.44, 10.45, 11.05], [2.96, 11.5, 11.05], [2.96, 9.41, 11.05], [2.94, 8.35, 12.54], [4.42, 9.35, 12.46], [4.43, 11.56, 12.45], [4.39, 10.48, 13.83], [2.91, 11.47, 13.94], [2.92, 9.42, 13.94], [2.81, 8.5, 15.6], [4.12, 9.77, 15.45], [4.49, 11.55, 15.19], [2.58, 9.02, 28.02], [0.86, 9.91, 27.18], [4.1, 8.19, 27.01], [1.13, 8.22, 26.86], [2.63, 7.38, 26.52], [5.54, 9.0, 25.64], [1.36, 8.1, 24.88], [2.82, 7.31, 24.63], [1.06, 9.81, 24.37], [4.31, 8.09, 24.06], [2.57, 9.01, 23.3], [0.82, 9.92, 22.54], [4.08, 8.21, 22.23], [1.12, 8.21, 22.0], [2.59, 7.41, 21.69], [5.54, 9.01, 20.91], [1.37, 8.09, 20.19], [2.84, 7.31, 19.88], [1.07, 9.8, 19.63], [4.33, 8.08, 19.32], [2.58, 9.02, 18.53], [0.82, 9.94, 17.83], [4.15, 8.18, 17.44], [1.17, 8.16, 17.26], [2.68, 7.31, 17.24], [3.76, 11.53, 28.02], [2.04, 12.42, 27.18], [5.28, 10.7, 27.01], [2.31, 10.73, 26.86], [3.81, 9.89, 26.52], [0.81, 11.5, 25.64], [2.54, 10.61, 24.88], [4.0, 9.82, 24.63], [2.24, 12.32, 24.37], [5.49, 10.6, 24.06], [3.75, 11.51, 23.3], [2.0, 12.43, 22.54], [5.26, 10.72, 22.23], [2.31, 10.72, 22.0], [3.78, 9.92, 21.69], [0.8, 11.52, 20.9], [2.56, 10.6, 20.17], [4.04, 9.81, 19.84], [2.24, 12.31, 19.63], [5.54, 10.61, 19.28], [3.74, 11.51, 18.52], [1.93, 12.36, 17.75], [5.32, 10.77, 17.36], [2.29, 10.69, 17.27], [3.85, 9.91, 17.12], [4.95, 1.49, 28.02], [3.22, 2.38, 27.18], [0.55, 0.66, 27.01], [3.5, 0.7, 26.86], [5.0, 12.4, 26.52], [1.99, 1.47, 25.64], [3.72, 0.57, 24.88], [5.18, 12.32, 24.63], [3.42, 2.28, 24.37], [0.76, 0.57, 24.06], [4.94, 1.48, 23.3], [3.18, 2.39, 22.54], [0.53, 0.68, 22.23], [3.49, 0.68, 22.0], [4.96, 12.43, 21.69], [1.98, 1.47, 20.9], [3.73, 0.57, 20.18], [5.2, 12.32, 19.86], [3.42, 2.31, 19.65], [0.76, 0.56, 19.27], [4.91, 1.51, 18.57], [3.13, 2.43, 17.81], [0.48, 0.71, 17.42], [3.35, 0.77, 17.41], [4.86, 12.5, 17.1], [0.21, 4.0, 28.02], [4.41, 4.89, 27.18], [1.73, 3.17, 27.01], [4.68, 3.21, 26.86], [0.27, 2.36, 26.52], [3.17, 3.98, 25.64], [4.9, 3.08, 24.88], [0.45, 2.29, 24.63], [4.6, 4.79, 24.37], [1.95, 3.08, 24.06], [0.2, 3.99, 23.3], [4.37, 4.9, 22.54], [1.72, 3.19, 22.23], [4.67, 3.19, 22.0], [0.23, 2.39, 21.69], [3.16, 3.99, 20.92], [4.92, 3.08, 20.2], [0.47, 2.28, 19.85], [4.59, 4.79, 19.61], [1.96, 3.08, 19.3], [0.19, 3.98, 18.56], [4.44, 4.87, 17.65], [1.68, 3.18, 17.39], [4.61, 3.15, 17.23], [0.21, 2.36, 17.09], [1.4, 6.51, 28.02], [5.59, 7.4, 27.18], [2.92, 5.68, 27.01], [5.86, 5.71, 26.86], [1.45, 4.87, 26.52], [4.35, 6.49, 25.64], [0.17, 5.59, 24.88], [1.63, 4.8, 24.63], [5.79, 7.3, 24.37], [3.13, 5.59, 24.06], [1.39, 6.5, 23.3], [5.55, 7.41, 22.54], [2.9, 5.7, 22.23], [5.86, 5.7, 22.0], [1.41, 4.9, 21.69], [4.35, 6.5, 20.9], [0.17, 5.58, 20.17], [1.63, 4.77, 19.88], [5.8, 7.3, 19.61], [3.1, 5.59, 19.38], [1.39, 6.47, 18.58], [5.6, 7.38, 17.74], [2.98, 5.68, 17.51], [5.87, 5.72, 17.27], [1.48, 4.94, 17.14]], "largest_force_eV_per_A": 0.065}, "run_times": ["structure search with the learned potential PET-MAD and D3 (251 atoms): 832 s on 16 vCPUs (AMD EPYC).", "r²SCAN+rVV10 relaxation of a slab in our DFT code, 7 runs (125 to 251 atoms): 105 to 858 s each on 16 vCPUs (AMD EPYC).", "r²SCAN+rVV10 single point of a slab in our DFT code, 7 runs (125 to 251 atoms): 84 to 528 s each on 16 vCPUs (AMD EPYC, Intel Xeon)."]}